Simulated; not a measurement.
{"subject": "Diffusion of one Au adatom on Zr(0001)", "series": ["Adatoms on Zr(0001), in which the adatom changes", "Au adatoms on metals' close-packed faces, in which the substrate's metal changes"], "substrate": "The cell has Zr₆₄ and one adatom, in 12.74 × 12.74 Å at 60°, and is 22.8 Å high. It was cut from the hcp crystal (a = 3.185 Å in PBEsol, and r²SCAN+rVV10's c/a of 1.589), with close-packed rows along x, and its lowest 32 atoms are held. The clean slab was relaxed in each semilocal method, also from one random shake, which found nothing lower by over 0.02 eV. No other reconstruction was tried, whatever the real face does.", "method": {"PBEsol": "Plane-wave PAW in the DFT code, with a cutoff of 420 eV (the middle of a smooth one), 3 × 3 k-points centred on Γ, Gaussian smearing of 0.15 eV extrapolated to zero, and a dipole correction. Sites and saddles were run without spin, unless a test of each found a lower magnetic state. Each site and saddle is converged to 0.03 eV/Å on DFT's own forces, and each saddle's DFT curvature along its path is negative or nearly zero, unless a doubt says otherwise. Forces had an SCF tolerance of 1e-6 eV an atom, which is looser than the default. Each energy had the default, and the program's search for lower electronic states. In a magnetic slab that search keeps the order of the slab's moments.", "r²SCAN+rVV10": "Converged in the same way at its own lattice constant (+1.5%), with a cutoff of 450 eV. Its points began at PBEsol's, and it had no search of its own for other sites or paths.", "RPBE": "Converged in the same way at its own lattice constant (+2.4%), with a cutoff of 420 eV. Its points began at PBEsol's, and it had no search of its own for other sites or paths.", "search": "The learned potential PET-MAD-S v1.6.0, corrected to this case's 12 PBEsol points, proposed the structures. From 6 unlike places it found 2 sites and traced 2 paths between sites, and 4 exchanges with one surface atom, of which DFT followed the lowest if it came within about 0.6 eV of the hops. Every energy here is DFT's, but which sites a saddle joins, and the stability of each point in other directions, rest on that corrected potential. An exchange that DFT didn't follow can still end far below the adatom's lowest site.", "left_out": "The energies have no zero-point or thermal part, and no spin–orbit coupling. The cell is neutral, and the surface has no defects but those named."}, "known_errors": ["Against 87 measured barriers on flat faces, mostly of metals, r²SCAN+rVV10's median error is 26% (0.08 eV), more often too high than too low, which misses our mark of 20%. Between cases that share an adatom or a substrate and differ by over 0.1 eV, it has the right order in 169 of 186 pairs, with a mean error of 47% of the mean difference. The measurements have errors too, and those of different laboratories sometimes differ severalfold. On the 67 that all three have, the median errors are 25% in r²SCAN+rVV10, 26% in PBEsol and 19% in RPBE.", "Against 26 measured adsorption energies of metal atoms, nearly all on metals, r²SCAN+rVV10's median error is 26% (0.53 eV; always guessing the measured median gives 15%), and it binds too strongly in 21. That misses our mark of 10%.", "A harder search from other starts, begun on another potential, was made for 24 random cases of this sort. It changed none of 31 barriers by over 0.03 eV, and 2 more had a value in only one of the searches. Rearranged structures are only met by chance, and it met one over 0.1 eV below the usual search's lowest in 1 of those cases. In one its lowest site was 1.6 eV (20%) higher.", "In 15 random cases on flat metals, two more layers with a finer k-mesh and more vacuum changed barriers by a mean of 0.01 eV (2% of their mean size) and at most 0.03 eV, and adsorption energies by a mean of 0.04 eV (1% or less of their mean size) and at most 0.14 eV. In 1 case the larger cell gave no barrier. In one more the two cells' lowest sites were unlike structures, 2.8 eV apart.", "In 11 random cases on flat metals, a wider cell changed barriers by a mean of 0.01 eV (3% of their mean size) and at most 0.07 eV, and adsorption energies by a mean of 0.04 eV (1% of their mean size) and at most 0.11 eV. In one more the two cells' lowest sites were unlike structures, 1.1 eV apart."], "meanings": "An adsorption energy is from the clean slab and the free atom, and is negative where the atom binds. A barrier for hopping is the highest saddle on the lowest route that was found from the adatom's lowest site to a copy of it, less that site's energy. A structure counts as rearranged, and not as a site, if an atom of the slab has left its place, or if the adatom lies over 2 Å below where it would touch the slab from above (by covalent radii).", "doubts": ["Some of these results are doubtful; see the notes after them."], "energies_eV": {"barrier for hopping, in the easiest direction": {"PBEsol": 0.124, "r²SCAN+rVV10": 0.148, "RPBE": 0.139}, "adsorption energy": {"PBEsol": -4.695, "r²SCAN+rVV10": -4.661, "RPBE": -3.778}}, "agreement_between_methods": ["The barrier for hopping spans 0.024 eV among these 3 methods, or 18% of their mean size.", "The adsorption energy spans 0.917 eV among these 3 methods, or 21% of their mean size.", "They agree on the sign of each energy that more than one of them gives."], "rates_per_second": {"about": "At 25, 100, 250 and 400 °C, for crossing one copy of that saddle from the site that its barrier counts from, by transition-state theory with no tunnelling or recrossing. Every method takes PBEsol's prefactors, which treat the adatom alone, on a held slab, as a quantum harmonic oscillator. The prefactors haven't been checked against measurements, and an error of 0.1 eV in a barrier changes a rate 49-fold at 25 °C and 5.6-fold at 400 °C.", "hopping, in the easiest direction": {"prefactor": "1.4e12, 1.4e12, 1.4e12, 1.4e12 (from vibrations of 1.7, 1.7 and 3.2 THz at the site, and 2.0 and 3.1 THz across the saddle)", "note": "The barrier is under 3 kT from 250 °C in PBEsol, and from 400 °C in r²SCAN+rVV10 and RPBE. The motion is then no longer by separate hops, and the rate is only a scale.", "PBEsol": "1.1e10, 3.0e10, 8.9e10, 1.7e11", "r²SCAN+rVV10": "4.4e9, 1.4e10, 5.3e10, 1.1e11", "RPBE": "6.3e9, 1.9e10, 6.4e10, 1.3e11", "fastest_over_slowest": "2.5, 2.1, 1.7, 1.5"}}, "routes_in_PBEsol": {"barrier for hopping, in the easiest direction": "Routes of this height span the whole plane. On the corrected potential one of them has 2 moves, of 1.8 and 1.8 Å, and advances by (-1.6, 2.8) Å."}, "sites_and_saddles_in_PBEsol": {"lowest site": {"place": "an fcc hollow (above no atom of the second layer)", "nearest_neighbours_A": "3 Zr at 2.74", "height_over_the_clean_slab's_outermost_atom_A": 1.96, "most_displaced_atom_of_the_slab": "Zr, by 0.08 Å", "adatom's_Hirshfeld_moment_muB": 0.0, "change_in_the_work_function_eV": -0.01, "atoms_around_the_adatom_A": "Au 0.00 0.00 0.00; Zr 1.65 0.95 -1.98; Zr -1.65 0.95 -1.98; Zr 0.00 -1.90 -1.98; Zr 3.18 -1.84 -1.91; Zr 0.00 3.67 -1.91; Zr -3.18 -1.84 -1.90"}, "saddle of the hop": {"energy_over_the_lowest_site_eV": 0.124, "place": "0.3 Å from a bridge", "nearest_neighbours_A": "2 Zr at 2.70, 1 Zr at 2.95", "height_over_the_clean_slab's_outermost_atom_A": 1.96, "most_displaced_atom_of_the_slab": "Zr, by 0.18 Å", "adatom's_Hirshfeld_moment_muB": 0.0, "change_in_the_work_function_eV": -0.01, "adatom's_rough_share_of_the_motion_along_the_path": 0.86, "atoms_around_the_adatom_A": "Au 0.00 0.00 0.00; Zr 1.72 -0.32 -2.05; Zr -1.73 -0.32 -2.05; Zr 0.00 2.32 -1.83; Zr 0.00 -3.01 -1.86; Zr 0.00 0.59 -4.40; Zr 3.22 2.45 -1.95"}, "other site 1": {"energy_over_the_lowest_site_eV": 0.113, "place": "an hcp hollow (above an atom of the second layer)", "nearest_neighbours_A": "3 Zr at 2.76", "height_over_the_clean_slab's_outermost_atom_A": 2.03, "most_displaced_atom_of_the_slab": "Zr, by 0.04 Å", "adatom's_Hirshfeld_moment_muB": 0.0, "change_in_the_work_function_eV": 0.0, "atoms_around_the_adatom_A": "Au 0.00 0.00 0.00; Zr -1.63 -0.94 -2.02; Zr 1.63 -0.94 -2.02; Zr 0.00 1.88 -2.02; Zr 0.00 -3.68 -2.00; Zr -3.19 1.85 -2.00; Zr 3.19 1.85 -2.00"}}, "clean_surface": {"work_function_eV": {"PBEsol": 4.28, "r²SCAN+rVV10": 4.06, "RPBE": 4.03}, "top_layer's_d_band_centre_from_the_Fermi_level_eV": {"PBEsol": {"Zr": 1.35}}, "largest_Hirshfeld_moment_of_an_atom_muB": {"PBEsol": 0.0, "r²SCAN+rVV10": 1.06, "RPBE": 0.62}}, "free_atom": {"moment_muB": {"PBEsol": 1.0, "r²SCAN+rVV10": 1.0, "RPBE": 1.0}}, "notes_on_the_results": {"doubts": ["For the lowest site, saddle of the hop, other site 1 and clean slab, the program warned in RPBE that it couldn't confirm the electronic state as the lowest.", "The clean slab is magnetic in r²SCAN+rVV10 (up to 1.06 μB on an atom) and RPBE (up to 0.62 μB on an atom), but not in PBEsol. That magnetism may be an error of the functional, which its values then carry."]}, "run_times": ["r²SCAN+rVV10 relaxation of a bulk metal in the DFT code (2 atoms): 15 s on 8 vCPUs (AMD EPYC).", "r²SCAN+rVV10 relaxation of a clean slab (64 atoms): 4,417 s on 16 vCPUs (AMD EPYC).", "PBEsol relaxation of a bulk metal in the DFT code (2 atoms): 10 s on 8 vCPUs (AMD EPYC).", "PBEsol relaxation of a clean slab, 2 runs (64 atoms): 70 to 541 s each on 16 vCPUs (AMD EPYC).", "search for sites and paths on the learned potential PET-MAD-S v1.6.0 (65 atoms): 288 s on 8 vCPUs (AMD EPYC).", "PBEsol single points that steer the search in the DFT code, 2 runs (65 atoms): 10 to 17 s each on one H100.", "search for sites and paths on the learned potential PET-MAD-S v1.6.0, corrected to the DFT points so far, 2 runs (65 atoms): 170 to 298 s each on 8 vCPUs (AMD EPYC).", "PBEsol points that settle a minimum, and its search for lower states, in the DFT code, 2 runs (65 atoms): 33 s each on one H100.", "PBEsol points that settle a saddle, and its search for lower states, in the DFT code (65 atoms): 35 s on one H100.", "PBEsol single point of a clean slab, with the search for lower states, in the DFT code (64 atoms): 431 s on 16 vCPUs (AMD EPYC).", "PBEsol states of a free atom in the DFT code (1 atoms): 10 s on 8 vCPUs (AMD EPYC).", "PBEsol single points for the adatom's vibrations in the DFT code, 2 runs (65 atoms): 20 to 22 s each on one H100.", "r²SCAN+rVV10 single point of a clean slab, with the search for lower states, in the DFT code (64 atoms): 990 s on 16 vCPUs (AMD EPYC).", "r²SCAN+rVV10 states of a free atom in the DFT code (1 atoms): 21 s on 8 vCPUs (AMD EPYC).", "r²SCAN+rVV10 points that settle a minimum, and its search for lower states, in the DFT code, 2 runs (65 atoms): 83 to 86 s each on one H100.", "r²SCAN+rVV10 points that settle a saddle, and its search for lower states, in the DFT code (65 atoms): 89 s on one H100.", "RPBE relaxation of a bulk metal in the DFT code (2 atoms): 9 s on 8 vCPUs (AMD EPYC).", "RPBE relaxation of a clean slab, 2 runs (64 atoms): 153 to 916 s each on 16 vCPUs (Intel Xeon).", "RPBE single point of a clean slab, with the search for lower states, in the DFT code (64 atoms): 1,692 s on 16 vCPUs (Intel Xeon).", "RPBE states of a free atom in the DFT code (1 atoms): 9 s on 8 vCPUs (AMD EPYC).", "RPBE points that settle a minimum, and its search for lower states, in the DFT code, 2 runs (65 atoms): 42 to 45 s each on one H100.", "RPBE points that settle a saddle, and its search for lower states, in the DFT code (65 atoms): 54 s on one H100."]}